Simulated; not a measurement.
{"series": "A molecule breaks one of a surface atom's bonds (the etchant: FNO; the proton's relay: none; the surface: α-cristobalite SiO₂(101) with 4.9 F per nm²; the site: 1; the atom's end groups at first: F; the kind of bond: one to the solid; the earlier steps' gas: HF)", "what_changes": "the number of earlier steps on that atom", "about": "These values are gathered from the members' own records, and the series may have further members that aren't given here. A pair of members is compared in the methods that have both. The methods disagree on it if two put it in opposite orders, each by more than any stated margin, and it's otherwise too close to tell if one is within that margin. Signs are counted likewise. A percentage is null where the mean size is within the margin. Agreement between methods doesn't show that they're right.", "quantities": [{"quantity": "the barrier from the lowest earlier minimum on the surface to the saddle, in eV", "methods_and_checks": [{"for": ["0, (*O)₃SiF, bond to *O (a back bond)", "2, (*O)SiF₃, bond to *O (a back bond)"], "about": "Plane-wave PAW DFT on slabs in VASP 6.6.1, with no zero-point terms. A learned potential proposed the structures, r²SCAN+rVV10 converged them, and any other method is a single point on those. Where 17 saddles from the same search were set against experiments, mostly for small molecules on silicon and metals, r²SCAN+rVV10's energy from the gas was off by 0.38 eV on average (70% of their mean size), and too low in 16. Against seven measured activation energies of eliminations from silanes, halodisilanes and germanes in the gas, r²SCAN+rVV10 with zero-point terms was off by 0.18 eV on average (8%), and missed our mark on the changes between like reactions (0.28 eV off, or about 100% of their mean size). On those molecules ωB97M-V (7%) and CCSD(T) (5%) met our marks. The highest step of one atom's removal didn't predict the measured activation energies of eight whole etches of Si and SiO₂, and missed our mark. Three of those, all by halogens or their atoms, had a stage for which no path to a stable product was found, and the other five were off by 0.8 eV on average (about 80%). These checks, and any counts of repeated searches, are from calculations in our DFT code, another code. The quickest 26 of 28 steps that were searched afresh in both codes had the same sort of outcome, though in one a search found only a part of the path. Their r²SCAN+rVV10 barriers and other energies differed by a mean 0.018 eV (under 2%), and by at most 0.05 eV but for two reaction energies (0.13 and 0.28 eV), whose searches probably found different products. The other 2 weren't compared. RPBE has no dispersion term, so can put a state that dispersion binds, as it does a large adsorbed molecule, far too high. The methods' agreement is therefore also counted without it. A value “on a cluster” is a hybrid's on the slab, corrected to the named method on a cluster that is cut from it, and so isn't independent of that hybrid's."}, {"for": ["1, (*O)₂SiF₂, bond to *O (a back bond)"], "about": "Plane-wave PAW DFT on slabs in VASP 6.6.1, with no zero-point terms. A learned potential proposed the structures, r²SCAN+rVV10 converged them, and any other method is a single point on those. Where 17 saddles from the same search were set against experiments, mostly for small molecules on silicon and metals, r²SCAN+rVV10's energy from the gas was off by 0.38 eV on average (70% of their mean size), and too low in 16. Against seven measured activation energies of eliminations from silanes, halodisilanes and germanes in the gas, r²SCAN+rVV10 with zero-point terms was off by 0.18 eV on average (8%), and missed our mark on the changes between like reactions (0.28 eV off, or about 100% of their mean size). On those molecules ωB97M-V (7%) and CCSD(T) (5%) met our marks. The highest step of one atom's removal didn't predict the measured activation energies of eight whole etches of Si and SiO₂, and missed our mark. Three of those, all by halogens or their atoms, had a stage for which no path to a stable product was found, and the other five were off by 0.8 eV on average (about 80%). These checks, and any counts of repeated searches, are from calculations in our DFT code, another code. The quickest 26 of 28 steps that were searched afresh in both codes had the same sort of outcome, though in one a search found only a part of the path. Their r²SCAN+rVV10 barriers and other energies differed by a mean 0.018 eV (under 2%), and by at most 0.05 eV but for two reaction energies (0.13 and 0.28 eV), whose searches probably found different products. The other 2 weren't compared. RPBE has no dispersion term, so can put a state that dispersion binds, as it does a large adsorbed molecule, far too high. The methods' agreement is therefore also counted without it."}], "members": [{"member": "0, (*O)₃SiF, bond to *O (a back bond)", "note": "Its own record lists a doubt.", "r²SCAN+rVV10": 0.6, "CCSD(T) on a cluster": 0.74, "HSE06-D3(BJ)": 0.71, "rev-vdW-DF2": 0.67, "RPBE": 1.04, "ωB97M-V on a cluster": 0.7}, {"member": "1, (*O)₂SiF₂, bond to *O (a back bond)", "note": "Its own record lists a doubt.", "r²SCAN+rVV10": 0.4, "HSE06-D3(BJ)": 0.62, "rev-vdW-DF2": 0.44, "RPBE": 0.81}, {"member": "2, (*O)SiF₃, bond to *O (a back bond)", "note": "Its own record lists a doubt.", "r²SCAN+rVV10": 0.59, "CCSD(T) on a cluster": 0.75, "HSE06-D3(BJ)": 0.79, "rev-vdW-DF2": 0.69, "RPBE": 1.12, "ωB97M-V on a cluster": 0.75}], "agreement": {"margin": 0.03, "all methods but CCSD(T) on a cluster and RPBE and ωB97M-V on a cluster": {"on_each_member's_sign": {"agree": 3, "disagree": 0}, "on_each_pair's_order": {"agree": 2, "disagree": 0, "too_close_to_tell": 1}}, "all methods": {"on_each_member's_sign": {"agree": 3, "disagree": 0}, "on_each_pair's_order": {"agree": 2, "disagree": 0, "too_close_to_tell": 1}}, "HSE06-D3(BJ) against r²SCAN+rVV10": {"on_each_member's_sign": {"agree": 3, "disagree": 0}, "on_each_pair's_order": {"agree": 2, "disagree": 0, "too_close_to_tell": 1}, "mean_difference": 0.177, "mean_absolute_difference_as_percent_of_the_mean_size": 33.3, "mean_absolute_difference_in_changes_between_members_as_percent_of_their_mean_size": 55.0}, "rev-vdW-DF2 against r²SCAN+rVV10": {"on_each_member's_sign": {"agree": 3, "disagree": 0}, "on_each_pair's_order": {"agree": 2, "disagree": 0, "too_close_to_tell": 1}, "mean_difference": 0.07, "mean_absolute_difference_as_percent_of_the_mean_size": 13.2, "mean_absolute_difference_in_changes_between_members_as_percent_of_their_mean_size": 30.0}, "RPBE against r²SCAN+rVV10": {"on_each_member's_sign": {"agree": 3, "disagree": 0}, "on_each_pair's_order": {"agree": 2, "disagree": 0, "too_close_to_tell": 1}, "mean_difference": 0.46, "mean_absolute_difference_as_percent_of_the_mean_size": 86.8, "mean_absolute_difference_in_changes_between_members_as_percent_of_their_mean_size": 60.0}, "CCSD(T) on a cluster against r²SCAN+rVV10": {"on_each_member's_sign": {"agree": 2, "disagree": 0}, "on_each_pair's_order": {"agree": 0, "disagree": 0, "too_close_to_tell": 1}, "mean_difference": 0.15, "mean_absolute_difference_as_percent_of_the_mean_size": 25.2, "mean_absolute_difference_in_changes_between_members_as_percent_of_their_mean_size": null}, "ωB97M-V on a cluster against r²SCAN+rVV10": {"on_each_member's_sign": {"agree": 2, "disagree": 0}, "on_each_pair's_order": {"agree": 0, "disagree": 0, "too_close_to_tell": 1}, "mean_difference": 0.13, "mean_absolute_difference_as_percent_of_the_mean_size": 21.8, "mean_absolute_difference_in_changes_between_members_as_percent_of_their_mean_size": null}}}, {"quantity": "the largest rise on the whole way from the reactants to the products, any desorption included, in eV", "methods_and_checks": [{"for": ["0, (*O)₃SiF, bond to *O (a back bond)", "2, (*O)SiF₃, bond to *O (a back bond)"], "about": "Plane-wave PAW DFT on slabs in VASP 6.6.1, with no zero-point terms. A learned potential proposed the structures, r²SCAN+rVV10 converged them, and any other method is a single point on those. Where 17 saddles from the same search were set against experiments, mostly for small molecules on silicon and metals, r²SCAN+rVV10's energy from the gas was off by 0.38 eV on average (70% of their mean size), and too low in 16. Against seven measured activation energies of eliminations from silanes, halodisilanes and germanes in the gas, r²SCAN+rVV10 with zero-point terms was off by 0.18 eV on average (8%), and missed our mark on the changes between like reactions (0.28 eV off, or about 100% of their mean size). On those molecules ωB97M-V (7%) and CCSD(T) (5%) met our marks. The highest step of one atom's removal didn't predict the measured activation energies of eight whole etches of Si and SiO₂, and missed our mark. Three of those, all by halogens or their atoms, had a stage for which no path to a stable product was found, and the other five were off by 0.8 eV on average (about 80%). These checks, and any counts of repeated searches, are from calculations in our DFT code, another code. The quickest 26 of 28 steps that were searched afresh in both codes had the same sort of outcome, though in one a search found only a part of the path. Their r²SCAN+rVV10 barriers and other energies differed by a mean 0.018 eV (under 2%), and by at most 0.05 eV but for two reaction energies (0.13 and 0.28 eV), whose searches probably found different products. The other 2 weren't compared. RPBE has no dispersion term, so can put a state that dispersion binds, as it does a large adsorbed molecule, far too high. The methods' agreement is therefore also counted without it. A value “on a cluster” is a hybrid's on the slab, corrected to the named method on a cluster that is cut from it, and so isn't independent of that hybrid's."}, {"for": ["1, (*O)₂SiF₂, bond to *O (a back bond)"], "about": "Plane-wave PAW DFT on slabs in VASP 6.6.1, with no zero-point terms. A learned potential proposed the structures, r²SCAN+rVV10 converged them, and any other method is a single point on those. Where 17 saddles from the same search were set against experiments, mostly for small molecules on silicon and metals, r²SCAN+rVV10's energy from the gas was off by 0.38 eV on average (70% of their mean size), and too low in 16. Against seven measured activation energies of eliminations from silanes, halodisilanes and germanes in the gas, r²SCAN+rVV10 with zero-point terms was off by 0.18 eV on average (8%), and missed our mark on the changes between like reactions (0.28 eV off, or about 100% of their mean size). On those molecules ωB97M-V (7%) and CCSD(T) (5%) met our marks. The highest step of one atom's removal didn't predict the measured activation energies of eight whole etches of Si and SiO₂, and missed our mark. Three of those, all by halogens or their atoms, had a stage for which no path to a stable product was found, and the other five were off by 0.8 eV on average (about 80%). These checks, and any counts of repeated searches, are from calculations in our DFT code, another code. The quickest 26 of 28 steps that were searched afresh in both codes had the same sort of outcome, though in one a search found only a part of the path. Their r²SCAN+rVV10 barriers and other energies differed by a mean 0.018 eV (under 2%), and by at most 0.05 eV but for two reaction energies (0.13 and 0.28 eV), whose searches probably found different products. The other 2 weren't compared. RPBE has no dispersion term, so can put a state that dispersion binds, as it does a large adsorbed molecule, far too high. The methods' agreement is therefore also counted without it."}], "members": [{"member": "0, (*O)₃SiF, bond to *O (a back bond)", "note": "Its own record lists a doubt.", "r²SCAN+rVV10": 0.6, "CCSD(T) on a cluster": 0.74, "HSE06-D3(BJ)": 0.71, "rev-vdW-DF2": 0.67, "RPBE": 1.12, "ωB97M-V on a cluster": 0.7}, {"member": "1, (*O)₂SiF₂, bond to *O (a back bond)", "note": "Its own record lists a doubt.", "r²SCAN+rVV10": 0.4, "HSE06-D3(BJ)": 0.62, "rev-vdW-DF2": 0.44, "RPBE": 0.98}, {"member": "2, (*O)SiF₃, bond to *O (a back bond)", "note": "Its own record lists a doubt.", "r²SCAN+rVV10": 0.59, "CCSD(T) on a cluster": 0.75, "HSE06-D3(BJ)": 0.79, "rev-vdW-DF2": 0.69, "RPBE": 1.12, "ωB97M-V on a cluster": 0.75}], "agreement": {"margin": 0.03, "all methods but CCSD(T) on a cluster and RPBE and ωB97M-V on a cluster": {"on_each_member's_sign": {"agree": 3, "disagree": 0}, "on_each_pair's_order": {"agree": 2, "disagree": 0, "too_close_to_tell": 1}}, "all methods": {"on_each_member's_sign": {"agree": 3, "disagree": 0}, "on_each_pair's_order": {"agree": 2, "disagree": 0, "too_close_to_tell": 1}}, "HSE06-D3(BJ) against r²SCAN+rVV10": {"on_each_member's_sign": {"agree": 3, "disagree": 0}, "on_each_pair's_order": {"agree": 2, "disagree": 0, "too_close_to_tell": 1}, "mean_difference": 0.177, "mean_absolute_difference_as_percent_of_the_mean_size": 33.3, "mean_absolute_difference_in_changes_between_members_as_percent_of_their_mean_size": 55.0}, "rev-vdW-DF2 against r²SCAN+rVV10": {"on_each_member's_sign": {"agree": 3, "disagree": 0}, "on_each_pair's_order": {"agree": 2, "disagree": 0, "too_close_to_tell": 1}, "mean_difference": 0.07, "mean_absolute_difference_as_percent_of_the_mean_size": 13.2, "mean_absolute_difference_in_changes_between_members_as_percent_of_their_mean_size": 30.0}, "RPBE against r²SCAN+rVV10": {"on_each_member's_sign": {"agree": 3, "disagree": 0}, "on_each_pair's_order": {"agree": 2, "disagree": 0, "too_close_to_tell": 1}, "mean_difference": 0.543, "mean_absolute_difference_as_percent_of_the_mean_size": 102.5, "mean_absolute_difference_in_changes_between_members_as_percent_of_their_mean_size": 30.0}, "CCSD(T) on a cluster against r²SCAN+rVV10": {"on_each_member's_sign": {"agree": 2, "disagree": 0}, "on_each_pair's_order": {"agree": 0, "disagree": 0, "too_close_to_tell": 1}, "mean_difference": 0.15, "mean_absolute_difference_as_percent_of_the_mean_size": 25.2, "mean_absolute_difference_in_changes_between_members_as_percent_of_their_mean_size": null}, "ωB97M-V on a cluster against r²SCAN+rVV10": {"on_each_member's_sign": {"agree": 2, "disagree": 0}, "on_each_pair's_order": {"agree": 0, "disagree": 0, "too_close_to_tell": 1}, "mean_difference": 0.13, "mean_absolute_difference_as_percent_of_the_mean_size": 21.8, "mean_absolute_difference_in_changes_between_members_as_percent_of_their_mean_size": null}}}, {"quantity": "the saddle's energy from the gas, in eV", "methods_and_checks": [{"for": ["0, (*O)₃SiF, bond to *O (a back bond)", "2, (*O)SiF₃, bond to *O (a back bond)"], "about": "Plane-wave PAW DFT on slabs in VASP 6.6.1, with no zero-point terms. A learned potential proposed the structures, r²SCAN+rVV10 converged them, and any other method is a single point on those. Where 17 saddles from the same search were set against experiments, mostly for small molecules on silicon and metals, r²SCAN+rVV10's energy from the gas was off by 0.38 eV on average (70% of their mean size), and too low in 16. Against seven measured activation energies of eliminations from silanes, halodisilanes and germanes in the gas, r²SCAN+rVV10 with zero-point terms was off by 0.18 eV on average (8%), and missed our mark on the changes between like reactions (0.28 eV off, or about 100% of their mean size). On those molecules ωB97M-V (7%) and CCSD(T) (5%) met our marks. The highest step of one atom's removal didn't predict the measured activation energies of eight whole etches of Si and SiO₂, and missed our mark. Three of those, all by halogens or their atoms, had a stage for which no path to a stable product was found, and the other five were off by 0.8 eV on average (about 80%). These checks, and any counts of repeated searches, are from calculations in our DFT code, another code. The quickest 26 of 28 steps that were searched afresh in both codes had the same sort of outcome, though in one a search found only a part of the path. Their r²SCAN+rVV10 barriers and other energies differed by a mean 0.018 eV (under 2%), and by at most 0.05 eV but for two reaction energies (0.13 and 0.28 eV), whose searches probably found different products. The other 2 weren't compared. RPBE has no dispersion term, so can put a state that dispersion binds, as it does a large adsorbed molecule, far too high. The methods' agreement is therefore also counted without it. A value “on a cluster” is a hybrid's on the slab, corrected to the named method on a cluster that is cut from it, and so isn't independent of that hybrid's."}, {"for": ["1, (*O)₂SiF₂, bond to *O (a back bond)"], "about": "Plane-wave PAW DFT on slabs in VASP 6.6.1, with no zero-point terms. A learned potential proposed the structures, r²SCAN+rVV10 converged them, and any other method is a single point on those. Where 17 saddles from the same search were set against experiments, mostly for small molecules on silicon and metals, r²SCAN+rVV10's energy from the gas was off by 0.38 eV on average (70% of their mean size), and too low in 16. Against seven measured activation energies of eliminations from silanes, halodisilanes and germanes in the gas, r²SCAN+rVV10 with zero-point terms was off by 0.18 eV on average (8%), and missed our mark on the changes between like reactions (0.28 eV off, or about 100% of their mean size). On those molecules ωB97M-V (7%) and CCSD(T) (5%) met our marks. The highest step of one atom's removal didn't predict the measured activation energies of eight whole etches of Si and SiO₂, and missed our mark. Three of those, all by halogens or their atoms, had a stage for which no path to a stable product was found, and the other five were off by 0.8 eV on average (about 80%). These checks, and any counts of repeated searches, are from calculations in our DFT code, another code. The quickest 26 of 28 steps that were searched afresh in both codes had the same sort of outcome, though in one a search found only a part of the path. Their r²SCAN+rVV10 barriers and other energies differed by a mean 0.018 eV (under 2%), and by at most 0.05 eV but for two reaction energies (0.13 and 0.28 eV), whose searches probably found different products. The other 2 weren't compared. RPBE has no dispersion term, so can put a state that dispersion binds, as it does a large adsorbed molecule, far too high. The methods' agreement is therefore also counted without it."}], "members": [{"member": "0, (*O)₃SiF, bond to *O (a back bond)", "note": "Its own record lists a doubt.", "r²SCAN+rVV10": 0.28, "CCSD(T) on a cluster": 0.54, "HSE06-D3(BJ)": 0.53, "rev-vdW-DF2": 0.45, "RPBE": 1.12, "ωB97M-V on a cluster": 0.5}, {"member": "1, (*O)₂SiF₂, bond to *O (a back bond)", "note": "Its own record lists a doubt.", "r²SCAN+rVV10": 0.18, "HSE06-D3(BJ)": 0.49, "rev-vdW-DF2": 0.29, "RPBE": 0.98}, {"member": "2, (*O)SiF₃, bond to *O (a back bond)", "note": "Its own record lists a doubt.", "r²SCAN+rVV10": 0.04, "CCSD(T) on a cluster": 0.3, "HSE06-D3(BJ)": 0.39, "rev-vdW-DF2": 0.22, "RPBE": 1.07, "ωB97M-V on a cluster": 0.33}], "agreement": {"margin": 0.03, "all methods but CCSD(T) on a cluster and RPBE and ωB97M-V on a cluster": {"on_each_member's_sign": {"agree": 3, "disagree": 0}, "on_each_pair's_order": {"agree": 3, "disagree": 0}}, "all methods": {"on_each_member's_sign": {"agree": 3, "disagree": 0}, "on_each_pair's_order": {"agree": 2, "disagree": 1}}, "HSE06-D3(BJ) against r²SCAN+rVV10": {"on_each_member's_sign": {"agree": 3, "disagree": 0}, "on_each_pair's_order": {"agree": 3, "disagree": 0}, "mean_difference": 0.303, "mean_absolute_difference_as_percent_of_the_mean_size": 182.0, "mean_absolute_difference_in_changes_between_members_as_percent_of_their_mean_size": 41.7}, "rev-vdW-DF2 against r²SCAN+rVV10": {"on_each_member's_sign": {"agree": 3, "disagree": 0}, "on_each_pair's_order": {"agree": 3, "disagree": 0}, "mean_difference": 0.153, "mean_absolute_difference_as_percent_of_the_mean_size": 92.0, "mean_absolute_difference_in_changes_between_members_as_percent_of_their_mean_size": 29.2}, "RPBE against r²SCAN+rVV10": {"on_each_member's_sign": {"agree": 3, "disagree": 0}, "on_each_pair's_order": {"agree": 2, "disagree": 1}, "mean_difference": 0.89, "mean_absolute_difference_as_percent_of_the_mean_size": 534.0, "mean_absolute_difference_in_changes_between_members_as_percent_of_their_mean_size": 95.8}, "CCSD(T) on a cluster against r²SCAN+rVV10": {"on_each_member's_sign": {"agree": 2, "disagree": 0}, "on_each_pair's_order": {"agree": 1, "disagree": 0}, "mean_difference": 0.26, "mean_absolute_difference_as_percent_of_the_mean_size": 162.5, "mean_absolute_difference_in_changes_between_members_as_percent_of_their_mean_size": 0.0}, "ωB97M-V on a cluster against r²SCAN+rVV10": {"on_each_member's_sign": {"agree": 2, "disagree": 0}, "on_each_pair's_order": {"agree": 1, "disagree": 0}, "mean_difference": 0.255, "mean_absolute_difference_as_percent_of_the_mean_size": 159.4, "mean_absolute_difference_in_changes_between_members_as_percent_of_their_mean_size": 29.2}}}, {"quantity": "the adsorption energy, in eV", "methods_and_checks": [{"for": ["0, (*O)₃SiF, bond to *O (a back bond)", "2, (*O)SiF₃, bond to *O (a back bond)"], "about": "Plane-wave PAW DFT on slabs in VASP 6.6.1, with no zero-point terms. A learned potential proposed the structures, r²SCAN+rVV10 converged them, and any other method is a single point on those. Where 17 saddles from the same search were set against experiments, mostly for small molecules on silicon and metals, r²SCAN+rVV10's energy from the gas was off by 0.38 eV on average (70% of their mean size), and too low in 16. Against seven measured activation energies of eliminations from silanes, halodisilanes and germanes in the gas, r²SCAN+rVV10 with zero-point terms was off by 0.18 eV on average (8%), and missed our mark on the changes between like reactions (0.28 eV off, or about 100% of their mean size). On those molecules ωB97M-V (7%) and CCSD(T) (5%) met our marks. The highest step of one atom's removal didn't predict the measured activation energies of eight whole etches of Si and SiO₂, and missed our mark. Three of those, all by halogens or their atoms, had a stage for which no path to a stable product was found, and the other five were off by 0.8 eV on average (about 80%). These checks, and any counts of repeated searches, are from calculations in our DFT code, another code. The quickest 26 of 28 steps that were searched afresh in both codes had the same sort of outcome, though in one a search found only a part of the path. Their r²SCAN+rVV10 barriers and other energies differed by a mean 0.018 eV (under 2%), and by at most 0.05 eV but for two reaction energies (0.13 and 0.28 eV), whose searches probably found different products. The other 2 weren't compared. RPBE has no dispersion term, so can put a state that dispersion binds, as it does a large adsorbed molecule, far too high. The methods' agreement is therefore also counted without it. A value “on a cluster” is a hybrid's on the slab, corrected to the named method on a cluster that is cut from it, and so isn't independent of that hybrid's."}, {"for": ["1, (*O)₂SiF₂, bond to *O (a back bond)"], "about": "Plane-wave PAW DFT on slabs in VASP 6.6.1, with no zero-point terms. A learned potential proposed the structures, r²SCAN+rVV10 converged them, and any other method is a single point on those. Where 17 saddles from the same search were set against experiments, mostly for small molecules on silicon and metals, r²SCAN+rVV10's energy from the gas was off by 0.38 eV on average (70% of their mean size), and too low in 16. Against seven measured activation energies of eliminations from silanes, halodisilanes and germanes in the gas, r²SCAN+rVV10 with zero-point terms was off by 0.18 eV on average (8%), and missed our mark on the changes between like reactions (0.28 eV off, or about 100% of their mean size). On those molecules ωB97M-V (7%) and CCSD(T) (5%) met our marks. The highest step of one atom's removal didn't predict the measured activation energies of eight whole etches of Si and SiO₂, and missed our mark. Three of those, all by halogens or their atoms, had a stage for which no path to a stable product was found, and the other five were off by 0.8 eV on average (about 80%). These checks, and any counts of repeated searches, are from calculations in our DFT code, another code. The quickest 26 of 28 steps that were searched afresh in both codes had the same sort of outcome, though in one a search found only a part of the path. Their r²SCAN+rVV10 barriers and other energies differed by a mean 0.018 eV (under 2%), and by at most 0.05 eV but for two reaction energies (0.13 and 0.28 eV), whose searches probably found different products. The other 2 weren't compared. RPBE has no dispersion term, so can put a state that dispersion binds, as it does a large adsorbed molecule, far too high. The methods' agreement is therefore also counted without it."}], "members": [{"member": "0, (*O)₃SiF, bond to *O (a back bond)", "note": "Its own record lists a doubt.", "r²SCAN+rVV10": -0.32, "CCSD(T) on a cluster": -0.2, "HSE06-D3(BJ)": -0.17, "rev-vdW-DF2": -0.23, "RPBE": 0.08, "ωB97M-V on a cluster": -0.19}, {"member": "1, (*O)₂SiF₂, bond to *O (a back bond)", "note": "Its own record lists a doubt.", "r²SCAN+rVV10": -0.21, "HSE06-D3(BJ)": -0.13, "rev-vdW-DF2": -0.15, "RPBE": 0.17}, {"member": "2, (*O)SiF₃, bond to *O (a back bond)", "note": "Its own record lists a doubt.", "r²SCAN+rVV10": -0.55, "CCSD(T) on a cluster": -0.44, "HSE06-D3(BJ)": -0.4, "rev-vdW-DF2": -0.47, "RPBE": -0.04, "ωB97M-V on a cluster": -0.43}], "agreement": {"margin": 0.03, "all methods but CCSD(T) on a cluster and RPBE and ωB97M-V on a cluster": {"on_each_member's_sign": {"agree": 3, "disagree": 0}, "on_each_pair's_order": {"agree": 3, "disagree": 0}}, "all methods": {"on_each_member's_sign": {"agree": 1, "disagree": 2}, "on_each_pair's_order": {"agree": 3, "disagree": 0}}, "HSE06-D3(BJ) against r²SCAN+rVV10": {"on_each_member's_sign": {"agree": 3, "disagree": 0}, "on_each_pair's_order": {"agree": 3, "disagree": 0}, "mean_difference": 0.127, "mean_absolute_difference_as_percent_of_the_mean_size": 35.2, "mean_absolute_difference_in_changes_between_members_as_percent_of_their_mean_size": 20.6}, "rev-vdW-DF2 against r²SCAN+rVV10": {"on_each_member's_sign": {"agree": 3, "disagree": 0}, "on_each_pair's_order": {"agree": 3, "disagree": 0}, "mean_difference": 0.0767, "mean_absolute_difference_as_percent_of_the_mean_size": 21.3, "mean_absolute_difference_in_changes_between_members_as_percent_of_their_mean_size": 8.8}, "RPBE against r²SCAN+rVV10": {"on_each_member's_sign": {"agree": 1, "disagree": 2}, "on_each_pair's_order": {"agree": 3, "disagree": 0}, "mean_difference": 0.43, "mean_absolute_difference_as_percent_of_the_mean_size": 119.4, "mean_absolute_difference_in_changes_between_members_as_percent_of_their_mean_size": 38.2}, "CCSD(T) on a cluster against r²SCAN+rVV10": {"on_each_member's_sign": {"agree": 2, "disagree": 0}, "on_each_pair's_order": {"agree": 1, "disagree": 0}, "mean_difference": 0.115, "mean_absolute_difference_as_percent_of_the_mean_size": 26.4, "mean_absolute_difference_in_changes_between_members_as_percent_of_their_mean_size": 4.3}, "ωB97M-V on a cluster against r²SCAN+rVV10": {"on_each_member's_sign": {"agree": 2, "disagree": 0}, "on_each_pair's_order": {"agree": 1, "disagree": 0}, "mean_difference": 0.125, "mean_absolute_difference_as_percent_of_the_mean_size": 28.7, "mean_absolute_difference_in_changes_between_members_as_percent_of_their_mean_size": 4.3}}}, {"quantity": "the reaction energy, in eV", "methods_and_checks": [{"for": ["0, (*O)₃SiF, bond to *O (a back bond)", "2, (*O)SiF₃, bond to *O (a back bond)"], "about": "Plane-wave PAW DFT on slabs in VASP 6.6.1, with no zero-point terms. A learned potential proposed the structures, r²SCAN+rVV10 converged them, and any other method is a single point on those. Where 17 saddles from the same search were set against experiments, mostly for small molecules on silicon and metals, r²SCAN+rVV10's energy from the gas was off by 0.38 eV on average (70% of their mean size), and too low in 16. Against seven measured activation energies of eliminations from silanes, halodisilanes and germanes in the gas, r²SCAN+rVV10 with zero-point terms was off by 0.18 eV on average (8%), and missed our mark on the changes between like reactions (0.28 eV off, or about 100% of their mean size). On those molecules ωB97M-V (7%) and CCSD(T) (5%) met our marks. The highest step of one atom's removal didn't predict the measured activation energies of eight whole etches of Si and SiO₂, and missed our mark. Three of those, all by halogens or their atoms, had a stage for which no path to a stable product was found, and the other five were off by 0.8 eV on average (about 80%). These checks, and any counts of repeated searches, are from calculations in our DFT code, another code. The quickest 26 of 28 steps that were searched afresh in both codes had the same sort of outcome, though in one a search found only a part of the path. Their r²SCAN+rVV10 barriers and other energies differed by a mean 0.018 eV (under 2%), and by at most 0.05 eV but for two reaction energies (0.13 and 0.28 eV), whose searches probably found different products. The other 2 weren't compared. RPBE has no dispersion term, so can put a state that dispersion binds, as it does a large adsorbed molecule, far too high. The methods' agreement is therefore also counted without it. A value “on a cluster” is a hybrid's on the slab, corrected to the named method on a cluster that is cut from it, and so isn't independent of that hybrid's."}, {"for": ["1, (*O)₂SiF₂, bond to *O (a back bond)"], "about": "Plane-wave PAW DFT on slabs in VASP 6.6.1, with no zero-point terms. A learned potential proposed the structures, r²SCAN+rVV10 converged them, and any other method is a single point on those. Where 17 saddles from the same search were set against experiments, mostly for small molecules on silicon and metals, r²SCAN+rVV10's energy from the gas was off by 0.38 eV on average (70% of their mean size), and too low in 16. Against seven measured activation energies of eliminations from silanes, halodisilanes and germanes in the gas, r²SCAN+rVV10 with zero-point terms was off by 0.18 eV on average (8%), and missed our mark on the changes between like reactions (0.28 eV off, or about 100% of their mean size). On those molecules ωB97M-V (7%) and CCSD(T) (5%) met our marks. The highest step of one atom's removal didn't predict the measured activation energies of eight whole etches of Si and SiO₂, and missed our mark. Three of those, all by halogens or their atoms, had a stage for which no path to a stable product was found, and the other five were off by 0.8 eV on average (about 80%). These checks, and any counts of repeated searches, are from calculations in our DFT code, another code. The quickest 26 of 28 steps that were searched afresh in both codes had the same sort of outcome, though in one a search found only a part of the path. Their r²SCAN+rVV10 barriers and other energies differed by a mean 0.018 eV (under 2%), and by at most 0.05 eV but for two reaction energies (0.13 and 0.28 eV), whose searches probably found different products. The other 2 weren't compared. RPBE has no dispersion term, so can put a state that dispersion binds, as it does a large adsorbed molecule, far too high. The methods' agreement is therefore also counted without it."}], "members": [{"member": "0, (*O)₃SiF, bond to *O (a back bond)", "note": "Its own record lists a doubt. It's to the lowest product found, which is at another bond or site than the path. The path's own is +0.22 eV in r²SCAN+rVV10.", "r²SCAN+rVV10": 0.07, "HSE06-D3(BJ)": 0.37, "rev-vdW-DF2": 0.26, "RPBE": 1.02}, {"member": "1, (*O)₂SiF₂, bond to *O (a back bond)", "note": "Its own record lists a doubt. It's to the lowest product found, which is at another bond or site than the path. The path's own is -0.16 eV in r²SCAN+rVV10.", "r²SCAN+rVV10": -0.39, "HSE06-D3(BJ)": -0.2, "rev-vdW-DF2": -0.28, "RPBE": 0.26}, {"member": "2, (*O)SiF₃, bond to *O (a back bond)", "note": "Its own record lists a doubt. It's to the lowest product found. The path's own is -0.06 eV in r²SCAN+rVV10.", "r²SCAN+rVV10": -0.11, "HSE06-D3(BJ)": -0.04, "rev-vdW-DF2": -0.16, "RPBE": -0.32}], "agreement": {"margin": 0.03, "all methods but RPBE": {"on_each_member's_sign": {"agree": 3, "disagree": 0}, "on_each_pair's_order": {"agree": 3, "disagree": 0}}, "all methods": {"on_each_member's_sign": {"agree": 2, "disagree": 1}, "on_each_pair's_order": {"agree": 2, "disagree": 1}}, "HSE06-D3(BJ) against r²SCAN+rVV10": {"on_each_member's_sign": {"agree": 3, "disagree": 0}, "on_each_pair's_order": {"agree": 3, "disagree": 0}, "mean_difference": 0.187, "mean_absolute_difference_as_percent_of_the_mean_size": 98.2, "mean_absolute_difference_in_changes_between_members_as_percent_of_their_mean_size": 50.0}, "rev-vdW-DF2 against r²SCAN+rVV10": {"on_each_member's_sign": {"agree": 3, "disagree": 0}, "on_each_pair's_order": {"agree": 3, "disagree": 0}, "mean_difference": 0.0833, "mean_absolute_difference_as_percent_of_the_mean_size": 61.4, "mean_absolute_difference_in_changes_between_members_as_percent_of_their_mean_size": 52.2}, "RPBE against r²SCAN+rVV10": {"on_each_member's_sign": {"agree": 2, "disagree": 1}, "on_each_pair's_order": {"agree": 2, "disagree": 1}, "mean_difference": 0.463, "mean_absolute_difference_as_percent_of_the_mean_size": 317.5, "mean_absolute_difference_in_changes_between_members_as_percent_of_their_mean_size": 252.2}}}]}